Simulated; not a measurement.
{"formula": "LiBeN", "space_group": "P2_1/c", "property": "point defect", "of": {"defect": "Li on Be's site"}, "method": {"name": "HSE06 supercell at one k-point, with the atoms held where r²SCAN left them after a search in PBEsol, and corrected for its size", "program": "VASP 6.6.1, with our DFT code for the band gap and the permittivities, and pydefect 0.10.1 for the correction", "known_error": "This sort of defect wasn't checked systematically, but donors' levels deeper than 0.1 eV were 0.3 eV from measured ones on average, and anion vacancies' 0.5 eV; it binds localised holes less deeply than our study in r²SCAN, by up to 2 eV in the widest gaps."}, "notes": ["Charges from +1 to −1 were calculated, in a supercell of 96 atoms whose images lie 9.8 Å apart. There, at one mean-value k-point, away from Γ, VASP relaxed eleven defect structures with PBEsol, and then, with r²SCAN, the best at each charge that the defect held. A relaxation stops, often at its first step in the second functional, once it is predicted to gain under 4 meV more in the first or 8 meV in the second, and that gain is counted. One that runs out of steps may have up to 50 meV left. The size correction (after Kumagai and Oba) uses a static permittivity of 7.2 to 10.4 by axis.", "Each charge's spin was chosen at a k-point that splits degenerate levels, and in PBEsol unless another came close there, so a higher one may be the true one. Only the nearest neighbours are listed, so longer bonds may be left out.", "The remaining notes are on the crystal's structure and ground state.", "The gap in r²SCAN is typically 20 to 30% too narrow, by our tests."], "caution": "Some of these results are doubtful; see the notes after them.", "values": {"host_band_gap_eV": 3.9, "stable_charges": [1, 0, -1], "transition_levels": [{"charges": "+1/0", "above_valence_band_eV": 0.37, "below_conduction_band_eV": 3.53}, {"charges": "0/-1", "above_valence_band_eV": 0.91, "below_conduction_band_eV": 2.99}]}, "structure": {"cell": {"a": 4.518, "b": 4.722, "c": 5.777, "beta": 125.09}, "sites": [["Li", "4e", 0.1763, 0.042, 0.4119], ["Be", "4e", 0.4189, 0.6073, 0.6071], ["N", "4e", 0.3482, 0.6958, 0.3001]], "relaxed_in": "r²SCAN", "starting_structure": "a measured one from the Crystallography Open Database"}, "ground_state": {"method": "r²SCAN", "program": "our DFT code", "energy_above_hull_meV_per_atom": 0, "magnetic_order": "none"}, "notes_on_the_results": {"notes": ["VASP then ran HSE06 on four of the defect's structures and on the perfect cell, with the atoms held. Those are the states that were stable in r²SCAN or might become so, and the hybrid hasn't tested any other charge. The valence-band top is the perfect cell's highest level, moved by r²SCAN's step from its k-point to the true top, and the gap of 3.9 eV is HSE06's by our DFT code.", "As the Fermi level rises through the gap, the defect's charge goes from +1 to 0, then −1. (+1/0) lies 0.37 eV above the valence-band top and 3.53 eV below the conduction-band bottom. (0/−1) lies 0.91 eV above the valence-band top and 2.99 eV below the conduction-band bottom.", "Counting from the valence-band top, the study from r²SCAN's energies, in the same gap, has (+1/0) unsettled at 0.58 eV; (0/−1) at 1.26 eV. That study's energy at a charge of 0 isn't plain r²SCAN's, whose self-interaction tends to spread a carrier. The trapped hole's energy is taken from its orbital, as calculated in the same structure without that carrier.", "At a charge of −1, it has 3 N at 1.83 to 1.91 Å and 1 Be at 2.11 Å, where Be had 3 N at 1.62 to 1.67 Å and 1 Be at 2.03 Å, and lies 0.4 Å off the site. At a charge of 0, with one unpaired electron and 58% of the atoms' spin on one N, it has 3 N at 1.86 to 1.98 Å and 1 Be at 2.18 Å, where Be had 3 N at 1.62 to 1.67 Å and 1 Be at 2.03 Å, and lies 0.6 Å off the site. At a charge of +1, with two unpaired electrons and 67% of the atoms' spin on three N, it has 3 N at 1.89 to 1.97 Å and 1 Be at 2.21 Å, where Be had 3 N at 1.62 to 1.67 Å and 1 Be at 2.03 Å, and lies 0.7 Å off the site.", "With self-interaction taken out, the study in r²SCAN traps a hole 1.26 eV from the valence-band top, at a charge of 0. Methods can differ by half an eV or more on such a carrier, even on one structure.", "HSE06 often makes so wide a gap too narrow, by a few tenths of an eV or, in the widest, by over 2 eV, so levels may lie further from one edge or both than is given, and one just inside the true gap may be missed.", "The remaining notes are on the crystal's structure and ground state.", "Only estimates put some other structures of this formula higher, so one may still be lower. They rest partly on a stored DFT result in our DFT code's r²SCAN+rVV10, shifted by a fit to the scale of our DFT code's r²SCAN, and partly on structures that a learned potential relaxed, and DFT didn't."]}, "run_times": {"this_property": ["Our DFT code, r²SCAN single point (12 atoms, 90 k-points): 7 s on 4 vCPUs (AMD EPYC).", "Our DFT code, HSE06 single point with band energies (12 atoms, 48 k-points, bands at 1 k-point): 16 s on 16 vCPUs (AMD EPYC).", "Our DFT code, r²SCAN single point with band energies (12 atoms, 180 k-points, bands at 4 k-points): 7 s on 4 vCPUs (AMD EPYC).", "Our DFT code, r²SCAN DFPT Γ-point phonons, permittivity and Born charges with their ground state (12 atoms, 90 k-points, further k-points of its own for the field's response): 19 s on 16 vCPUs (AMD EPYC).", "pydefect, finite-size charge corrections, 18 runs: 2 to 5 s each on 4 vCPUs (AMD EPYC), summing to 54 s.", "Its runs, timed or not, include those on the perfect crystal, and the semilocal search for the defect's structures."]}}